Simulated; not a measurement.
{"formula": "CuMg14ZnO16", "space_group": "Pmmm", "property": "band gap and magnetic moments under pressure", "method": {"name": "r²SCAN, from cells of slightly less and more volume with the shape and atoms relaxed, at 0 K", "program": "dft", "known_error": "In our tests of r²SCAN on nine mostly stiff crystals without moments, the gap's dE/d ln V was on average 1.0 eV from the measured one and its dE/dP 7 meV per GPa, though a soft crystal's error per GPa can be many times that, and those tests say nothing of a magnet's slopes."}, "notes": ["The remaining notes are on the crystal's structure and ground state.", "r²SCAN can choose the wrong magnetic order, or give one to a crystal that really has none."], "caution": "Some of these results are doubtful; see the notes after them.", "values": {"gap_slope_with_pressure_meV_per_GPa": -5.8, "gap_slope_with_log_volume_eV": 0.98, "least_direct_gap_slope_with_log_volume_eV": null, "log_moment_slope_with_log_volume": null, "hydrostatic_bulk_modulus_GPa": 169}, "structure": {"cell": {"a": 4.199, "b": 8.372, "c": 8.491}, "sites": [["Cu", "1a", 0, 0, 0], ["Mg", "1c", 0, 0, 0.5], ["Mg", "1g", 0, 0.5, 0.5], ["Mg", "2o", 0.5, 0.2474, 0], ["Mg", "2p", 0.5, 0.2498, 0.5], ["Mg", "2s", 0.5, 0, 0.251], ["Mg", "2t", 0.5, 0.5, 0.2497], ["Mg", "4u", 0, 0.2474, 0.2508], ["Zn", "1e", 0, 0.5, 0], ["O", "1b", 0.5, 0, 0], ["O", "1d", 0.5, 0, 0.5], ["O", "1f", 0.5, 0.5, 0], ["O", "1h", 0.5, 0.5, 0.5], ["O", "2m", 0, 0.2416, 0], ["O", "2n", 0, 0.2526, 0.5], ["O", "2q", 0, 0, 0.261], ["O", "2r", 0, 0.5, 0.2496], ["O", "4v", 0.5, 0.2503, 0.2486]], "relaxed_in": "r²SCAN", "starting_structure": "a calculated one from the Materials Project"}, "ground_state": {"method": "r²SCAN", "program": "dft", "energy_above_hull_meV_per_atom": 20, "band_gap_eV": 0.54, "magnetic_order": "antiferromagnetic"}, "notes_on_the_results": {"notes": ["With 2% less and more volume (steps of 0.02 in ln V), and the shape and atoms relaxed, in the same magnetic order, the pressure changes by +3.52 and −3.23 GPa, which is a bulk modulus of 169 GPa. Each 1% of volume changes a by 0.32%, b by 0.32% and c by 0.36%.", "The r²SCAN gap changes by −20 meV when squeezed and by +20 meV when stretched, so dE/d ln V is 0.98 eV and dE/dP is −5.8 meV per GPa.", "The least direct gap is given no slope, since the cell folds the bands of a smaller one.", "The moments are too weak for a slope, at 0.027 μB per atom. From the squeezed cell to the stretched one, the integral of the spin density's size is 0.027, 0.027 and 0.027 μB per atom.", "A slope of under 1 eV in the volume is within the method's error, so even its sign is unsure.", "The remaining notes are on the crystal's structure and ground state.", "Without a U, the gap in r²SCAN of a compound with moments on an open d shell can be several times too narrow."]}, "run_times": {"this_property": ["r²SCAN relaxation in a fixed cell, 6 runs (64 atoms, 96 k-points, spin-polarised): from 76 s to 2.4 min (both of those: 2 steps) on 16 vCPUs (Intel Xeon), summing to 11 min.", "r²SCAN single point with band energies, 3 runs (64 atoms, 96 k-points, bands at 15 k-points, spin-polarised): 36 to 84 s each on 16 vCPUs, summing to 2.9 min.", "Together these used 3.7 vCPU-hours."]}}